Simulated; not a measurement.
{"material": "Ta(110) on Co-ended CoSi(111) (FeSi structure)", "family": "metal films on ceramics with which they would react", "design": {"metal": "Ta(110)", "substrate": "CoSi(111):Co"}, "interface": "Ta(110) on Co-ended CoSi(111) (FeSi structure)", "metal_structure": "bcc", "model": "A clean film on a clean face, at 0 K. It is strained to a common cell with at least six of its atoms to a layer, and never to a smaller one or a multiple of that, even where the two lattices match, so it usually meets the face at many different sites. The work of adhesion is the work to part them, or twice the metal's surface energy if that is less. The contact angle follows from it by the Young–Dupré equation.", "method": "r²SCAN+rVV10 with PAW at 450 eV, in the DFT code. The learned potential PET-MAD searched for the face's reconstruction and the film's placing, and DFT relaxed the lowest that it found, with the ceramic's lower half held and the film's outer layers rigid. There is no dipole correction. Each material's crystal and surface energy, and an insulator's band edges, were calculated once beforehand, and aren't among this design's timed runs.", "check_against_measurements": {"summary": "This method failed its check. On 45 pairs that would react, changes in the work of adhesion were 1.3 J/m² from those of liquid drops, mostly read at second hand, where 0.45 was allowed and predicting none gives 0.94. Under half of the large changes had the right sign. The drops' works were divided by 0.78, for temperature. A real drop lies on the products of its reaction, while this film lies on the unreacted crystal. The angle was not scored, and the height and any barrier are unchecked.", "properties": {}}, "warnings": ["This face's ending names its highest atoms, or an ionic crystal's highest cation, which needn't make up its whole outer plane."], "work_of_adhesion_J_per_m2": 4.44, "work_to_part_J_per_m2": 4.44, "work_to_part_before_sides_relax_J_per_m2": 5.03, "work_to_part_by_PET_MAD_J_per_m2": 3.88, "given_back_as_sides_relax_J_per_m2": {"film": 0.39, "ceramic": 0.21}, "contact_angle_degrees": 56, "metal_surface_energy_J_per_m2": 2.86, "ceramic_surface_energy_mean_of_both_faces_J_per_m2": 2.83, "first_layer_above_highest_ceramic_atom_angstrom": 1.68, "first_layer_to_nearest_ceramic_atom": {"Ta–Co": {"least_angstrom": 2.42, "mean_angstrom": 2.77, "film_atoms": 18, "film_atoms_near_the_least": 11, "near_means_within_angstrom": 0.35}, "Ta–Si": {"least_angstrom": 2.48, "mean_angstrom": 2.65, "film_atoms": 18, "film_atoms_near_the_least": 17, "near_means_within_angstrom": 0.35}}, "in_the_top_angstrom_of_a_cell_of_the_bare_face": "1 Co and 3 Si", "area_angstrom2": 132.7, "film_principal_strains": [-0.0009, -0.0394], "angle_as_laid_between_film_shortest_in_plane_bond_and_face_shortest_repeat_degrees": 0.0, "k_mesh": [3, 2, 1], "crystals": ["CoSi is indexed in P213, with a = 4.376 Å, as DFT relaxed it. It started from the Crystallography Open Database's entry 1010036, which PET-MAD relaxed first."], "structure_relaxed_by_PET_MAD": {"cell_angstrom": [[-0.0, 10.718, 0.0], [-12.376, 0.0, 0.0], [0.0, 0.0, 29.543]], "elements": ["Co", "Co", "Co", "Co", "Si", "Si", "Si", "Si", "Si", "Si", "Si", "Si", "Si", "Si", "Si", "Si", "Co", "Co", "Co", "Co", "Co", "Co", "Co", "Co", "Co", "Co", "Co", "Co", "Si", "Si", "Si", "Si", "Co", "Co", "Co", "Co", "Si", "Si", "Si", "Si", "Si", "Si", "Si", "Si", "Si", "Si", "Si", "Si", "Co", "Co", "Co", "Co", "Co", "Co", "Co", "Co", "Co", "Co", "Co", "Co", "Si", "Si", "Si", "Si", "Co", "Co", "Co", "Co", "Si", "Si", "Si", "Si", "Si", "Si", "Si", "Si", "Si", "Si", "Si", "Si", "Co", "Co", "Co", "Co", "Co", "Co", "Co", "Co", "Co", "Co", "Co", "Co", "Si", "Si", "Si", "Si", "Co", "Co", "Co", "Co", "Si", "Si", "Si", "Si", "Si", "Si", "Si", "Si", "Si", "Si", "Si", "Si", "Co", "Co", "Co", "Co", "Co", "Co", "Co", "Co", "Co", "Co", "Co", "Co", "Si", "Si", "Si", "Si", "Ta", "Ta", "Ta", "Ta", "Ta", "Ta", "Ta", "Ta", "Ta", "Ta", "Ta", "Ta", "Ta", "Ta", "Ta", "Ta", "Ta", "Ta", "Ta", "Ta", "Ta", "Ta", "Ta", "Ta", "Ta", "Ta", "Ta", "Ta", "Ta", "Ta", "Ta", "Ta", "Ta", "Ta", "Ta", "Ta", "Ta", "Ta", "Ta", "Ta", "Ta", "Ta", "Ta", "Ta", "Ta", "Ta", "Ta", "Ta", "Ta", "Ta", "Ta", "Ta", "Ta", "Ta", "Ta", "Ta", "Ta", "Ta", "Ta", "Ta", "Ta", "Ta", "Ta", "Ta", "Ta", "Ta", "Ta", "Ta", "Ta", "Ta", "Ta", "Ta"], "positions_angstrom": [[-0.0, 7.182, 15.186], [-3.091, 1.833, 15.103], [-6.226, 7.304, 15.074], [-9.268, 1.822, 15.088], [-2.417, 10.462, 14.537], [-5.511, 5.137, 14.841], [-8.694, 10.383, 14.679], [-11.745, 5.028, 14.61], [-2.143, 7.759, 14.648], [-5.273, 2.358, 14.733], [-8.408, 7.555, 14.64], [-11.367, 2.209, 14.468], [-4.537, 8.718, 14.702], [-7.612, 3.349, 14.708], [-10.779, 8.795, 14.807], [-1.432, 3.385, 14.782], [-0.615, 9.324, 13.784], [-3.753, 3.969, 13.858], [-6.863, 9.371, 13.936], [-9.892, 3.973, 13.928], [-10.231, 6.61, 13.799], [-0.896, 1.28, 13.827], [-3.987, 6.64, 13.878], [-7.094, 1.269, 13.807], [-1.551, 5.474, 13.948], [-4.664, 0.138, 14.008], [-7.698, 5.494, 13.906], [-10.817, 0.107, 13.827], [-0.007, 7.162, 12.992], [-3.092, 1.815, 12.954], [-6.195, 7.147, 12.949], [-9.259, 1.785, 12.94], [-3.101, 8.944, 12.781], [-6.175, 3.571, 12.793], [-9.28, 8.916, 12.782], [0.008, 3.576, 12.767], [-2.514, 6.8, 12.13], [-5.599, 1.454, 12.122], [-8.701, 6.803, 12.112], [-11.798, 1.444, 12.069], [-5.242, 9.516, 12.173], [-8.307, 4.134, 12.143], [-11.398, 9.468, 12.086], [-2.134, 4.144, 12.145], [-1.548, 10.499, 12.071], [-4.65, 5.144, 12.128], [-7.739, 10.488, 12.115], [-10.823, 5.129, 12.106], [-0.67, 5.735, 11.325], [-3.766, 0.374, 11.326], [-6.853, 5.728, 11.309], [-9.942, 0.365, 11.294], [-0.906, 8.422, 11.294], [-3.993, 3.076, 11.305], [-7.077, 8.433, 11.311], [-10.168, 3.076, 11.31], [-10.822, 7.277, 11.299], [-1.541, 1.93, 11.293], [-4.631, 7.282, 11.31], [-7.716, 1.924, 11.291], [-3.103, 8.933, 10.481], [-6.187, 3.576, 10.487], [-9.278, 8.928, 10.483], [-0.002, 3.583, 10.479], [-6.188, 0.0, 10.261], [-9.282, 5.359, 10.261], [0.0, 0.0, 10.261], [-3.094, 5.359, 10.261], [-11.793, 8.613, 9.543], [-2.51, 3.254, 9.543], [-5.604, 8.613, 9.543], [-8.698, 3.254, 9.543], [-11.397, 5.906, 9.544], [-2.115, 0.547, 9.544], [-5.209, 5.906, 9.544], [-8.303, 0.547, 9.544], [-1.563, 6.917, 9.543], [-4.657, 1.558, 9.543], [-7.751, 6.917, 9.543], [-10.845, 1.558, 9.543], [-3.764, 7.546, 8.772], [-6.858, 2.187, 8.772], [-9.953, 7.546, 8.772], [-0.67, 2.187, 8.772], [-3.959, 10.205, 8.772], [-7.053, 4.846, 8.772], [-10.147, 10.205, 8.772], [-0.865, 4.846, 8.772], [-1.558, 9.044, 8.772], [-4.652, 3.684, 8.772], [-7.746, 9.044, 8.772], [-10.84, 3.684, 8.772], [-6.188, 10.718, 8.02], [-9.282, 5.359, 8.02], [-12.376, 10.718, 8.02], [-3.094, 5.359, 8.02], [-12.376, 7.145, 7.8], [-3.094, 1.786, 7.8], [-6.188, 7.145, 7.8], [-9.282, 1.786, 7.8], [-2.543, 10.386, 6.868], [-5.637, 5.026, 6.868], [-8.731, 10.386, 6.868], [-11.825, 5.026, 6.868], [-2.11, 7.728, 6.869], [-5.204, 2.369, 6.869], [-8.298, 7.728, 6.869], [-11.392, 2.369, 6.869], [-4.628, 8.682, 6.868], [-7.722, 3.323, 6.868], [-10.817, 8.682, 6.868], [-1.534, 3.323, 6.868], [-0.607, 9.322, 6.369], [-3.701, 3.963, 6.369], [-6.795, 9.322, 6.369], [-9.889, 3.963, 6.369], [-10.187, 6.583, 6.369], [-0.905, 1.224, 6.369], [-3.999, 6.583, 6.369], [-7.093, 1.224, 6.369], [-1.581, 5.532, 6.368], [-4.675, 0.172, 6.368], [-7.769, 5.532, 6.368], [-10.863, 0.172, 6.368], [-12.376, 7.145, 5.5], [-3.093, 1.786, 5.5], [-6.188, 7.145, 5.5], [-9.282, 1.786, 5.5], [-7.292, 16.895, 16.927], [-5.977, 14.461, 17.04], [-4.511, 12.114, 17.073], [-10.083, 16.471, 16.585], [-8.734, 14.061, 17.04], [-7.257, 11.679, 16.608], [-5.876, 9.257, 16.886], [-4.481, 17.56, 16.847], [-12.941, 15.809, 16.924], [-11.38, 13.616, 16.872], [-10.114, 11.015, 16.864], [-8.568, 8.709, 16.902], [-15.633, 15.061, 16.611], [-14.048, 12.731, 17.049], [-12.763, 10.313, 16.418], [-11.389, 18.794, 17.246], [-15.527, 9.754, 16.894], [-14.138, 18.154, 17.182], [-6.618, 18.458, 19.278], [-5.259, 16.073, 19.282], [-3.858, 13.695, 19.298], [-9.365, 17.858, 19.267], [-7.983, 15.489, 19.3], [-6.646, 13.054, 19.302], [-5.251, 10.68, 19.322], [-3.852, 8.314, 19.295], [-12.167, 17.247, 19.385], [-10.752, 14.902, 19.254], [-9.408, 12.508, 19.297], [-7.973, 10.148, 19.228], [-14.922, 16.594, 19.299], [-13.482, 14.28, 19.32], [-12.128, 11.903, 19.219], [-10.684, 9.576, 19.337], [-14.897, 11.296, 19.318], [-13.451, 8.969, 19.334], [-7.314, 16.963, 21.713], [-5.939, 14.582, 21.713], [-4.564, 12.2, 21.713], [-10.064, 16.368, 21.713], [-8.689, 13.986, 21.713], [-7.314, 11.604, 21.713], [-5.939, 9.222, 21.713], [-4.564, 17.559, 21.713], [-12.814, 15.772, 21.713], [-11.439, 13.391, 21.713], [-10.064, 11.009, 21.713], [-8.689, 8.627, 21.713], [-15.565, 15.177, 21.713], [-14.19, 12.795, 21.713], [-12.814, 10.413, 21.713], [-11.439, 18.75, 21.713], [-15.565, 9.818, 21.713], [-14.19, 18.154, 21.713], [-6.626, 18.452, 24.043], [-5.251, 16.07, 24.043], [-3.876, 13.688, 24.043], [-9.377, 17.856, 24.043], [-8.001, 15.475, 24.043], [-6.626, 13.093, 24.043], [-5.251, 10.711, 24.043], [-3.876, 8.329, 24.043], [-12.127, 17.261, 24.043], [-10.752, 14.879, 24.043], [-9.377, 12.497, 24.043], [-8.001, 10.116, 24.043], [-14.877, 16.666, 24.043], [-13.502, 14.284, 24.043], [-12.127, 11.902, 24.043], [-10.752, 9.52, 24.043], [-14.877, 11.306, 24.043], [-13.502, 8.925, 24.043]]}, "structure_relaxed_by_DFT": {"cell_angstrom": [[-0.0, 10.718, 0.0], [-12.376, 0.0, 0.0], [0.0, 0.0, 29.543]], "elements": ["Co", "Co", "Co", "Co", "Si", "Si", "Si", "Si", "Si", "Si", "Si", "Si", "Si", "Si", "Si", "Si", "Co", "Co", "Co", "Co", "Co", "Co", "Co", "Co", "Co", "Co", "Co", "Co", "Si", "Si", "Si", "Si", "Co", "Co", "Co", "Co", "Si", "Si", "Si", "Si", "Si", "Si", "Si", "Si", "Si", "Si", "Si", "Si", "Co", "Co", "Co", "Co", "Co", "Co", "Co", "Co", "Co", "Co", "Co", "Co", "Si", "Si", "Si", "Si", "Co", "Co", "Co", "Co", "Si", "Si", "Si", "Si", "Si", "Si", "Si", "Si", "Si", "Si", "Si", "Si", "Co", "Co", "Co", "Co", "Co", "Co", "Co", "Co", "Co", "Co", "Co", "Co", "Si", "Si", "Si", "Si", "Co", "Co", "Co", "Co", "Si", "Si", "Si", "Si", "Si", "Si", "Si", "Si", "Si", "Si", "Si", "Si", "Co", "Co", "Co", "Co", "Co", "Co", "Co", "Co", "Co", "Co", "Co", "Co", "Si", "Si", "Si", "Si", "Ta", "Ta", "Ta", "Ta", "Ta", "Ta", "Ta", "Ta", "Ta", "Ta", "Ta", "Ta", "Ta", "Ta", "Ta", "Ta", "Ta", "Ta", "Ta", "Ta", "Ta", "Ta", "Ta", "Ta", "Ta", "Ta", "Ta", "Ta", "Ta", "Ta", "Ta", "Ta", "Ta", "Ta", "Ta", "Ta", "Ta", "Ta", "Ta", "Ta", "Ta", "Ta", "Ta", "Ta", "Ta", "Ta", "Ta", "Ta", "Ta", "Ta", "Ta", "Ta", "Ta", "Ta", "Ta", "Ta", "Ta", "Ta", "Ta", "Ta", "Ta", "Ta", "Ta", "Ta", "Ta", "Ta", "Ta", "Ta", "Ta", "Ta", "Ta", "Ta"], "positions_angstrom": [[0.008, 7.228, 15.167], [-3.086, 1.876, 15.084], [-6.226, 7.289, 15.052], [-9.27, 1.821, 15.084], [-2.431, 10.481, 14.531], [-5.498, 5.133, 14.817], [-8.709, 10.386, 14.661], [-11.764, 5.057, 14.59], [-2.121, 7.811, 14.573], [-5.266, 2.378, 14.711], [-8.4, 7.56, 14.616], [-11.373, 2.215, 14.451], [-4.557, 8.7, 14.678], [-7.623, 3.33, 14.682], [-10.762, 8.81, 14.81], [-1.43, 3.415, 14.765], [-0.605, 9.339, 13.755], [-3.738, 3.983, 13.833], [-6.868, 9.372, 13.945], [-9.904, 3.98, 13.934], [-10.236, 6.609, 13.795], [-0.909, 1.278, 13.843], [-3.984, 6.628, 13.898], [-7.107, 1.25, 13.811], [-1.57, 5.521, 13.966], [-4.691, 0.148, 14.106], [-7.725, 5.488, 13.95], [-10.83, 0.119, 13.827], [-0.003, 7.162, 12.964], [-3.099, 1.817, 12.934], [-6.194, 7.139, 12.93], [-9.268, 1.779, 12.928], [-3.113, 8.961, 12.791], [-6.173, 3.573, 12.818], [-9.277, 8.91, 12.803], [-0.0, 3.581, 12.784], [-2.52, 6.809, 12.117], [-5.603, 1.448, 12.126], [-8.706, 6.794, 12.098], [-11.808, 1.446, 12.058], [-5.251, 9.532, 12.181], [-8.311, 4.14, 12.146], [-11.391, 9.477, 12.073], [-2.129, 4.158, 12.134], [-1.55, 10.511, 12.054], [-4.648, 5.149, 12.11], [-7.741, 10.482, 12.1], [-10.825, 5.128, 12.096], [-0.663, 5.736, 11.313], [-3.763, 0.376, 11.316], [-6.847, 5.719, 11.304], [-9.936, 0.358, 11.285], [-0.917, 8.428, 11.282], [-4.006, 3.076, 11.298], [-7.085, 8.424, 11.304], [-10.177, 3.072, 11.304], [-10.816, 7.291, 11.286], [-1.542, 1.947, 11.285], [-4.632, 7.297, 11.301], [-7.714, 1.935, 11.288], [-3.108, 8.935, 10.49], [-6.191, 3.574, 10.5], [-9.276, 8.926, 10.494], [-0.002, 3.583, 10.49], [-6.188, 0.0, 10.261], [-9.282, 5.359, 10.261], [0.0, 0.0, 10.261], [-3.094, 5.359, 10.261], [-11.793, 8.613, 9.543], [-2.51, 3.254, 9.543], [-5.604, 8.613, 9.543], [-8.698, 3.254, 9.543], [-11.397, 5.906, 9.544], [-2.115, 0.547, 9.544], [-5.209, 5.906, 9.544], [-8.303, 0.547, 9.544], [-1.563, 6.917, 9.543], [-4.657, 1.558, 9.543], [-7.751, 6.917, 9.543], [-10.845, 1.558, 9.543], [-3.764, 7.546, 8.772], [-6.858, 2.187, 8.772], [-9.953, 7.546, 8.772], [-0.67, 2.187, 8.772], [-3.959, 10.205, 8.772], [-7.053, 4.846, 8.772], [-10.147, 10.205, 8.772], [-0.865, 4.846, 8.772], [-1.558, 9.044, 8.772], [-4.652, 3.684, 8.772], [-7.746, 9.044, 8.772], [-10.84, 3.684, 8.772], [-6.188, 10.718, 8.02], [-9.282, 5.359, 8.02], [-12.376, 10.718, 8.02], [-3.094, 5.359, 8.02], [-12.376, 7.145, 7.8], [-3.094, 1.786, 7.8], [-6.188, 7.145, 7.8], [-9.282, 1.786, 7.8], [-2.543, 10.386, 6.868], [-5.637, 5.026, 6.868], [-8.731, 10.386, 6.868], [-11.825, 5.026, 6.868], [-2.11, 7.728, 6.869], [-5.204, 2.369, 6.869], [-8.298, 7.728, 6.869], [-11.392, 2.369, 6.869], [-4.628, 8.682, 6.868], [-7.722, 3.323, 6.868], [-10.817, 8.682, 6.868], [-1.534, 3.323, 6.868], [-0.607, 9.322, 6.369], [-3.701, 3.963, 6.369], [-6.795, 9.322, 6.369], [-9.889, 3.963, 6.369], [-10.187, 6.583, 6.369], [-0.905, 1.224, 6.369], [-3.999, 6.583, 6.369], [-7.093, 1.224, 6.369], [-1.581, 5.532, 6.368], [-4.675, 0.172, 6.368], [-7.769, 5.532, 6.368], [-10.863, 0.172, 6.368], [-12.376, 7.145, 5.5], [-3.093, 1.786, 5.5], [-6.188, 7.145, 5.5], [-9.282, 1.786, 5.5], [-7.307, 16.888, 16.906], [-5.971, 14.461, 16.98], [-4.467, 12.122, 17.033], [-10.074, 16.507, 16.522], [-8.713, 14.072, 17.001], [-7.222, 11.667, 16.554], [-5.896, 9.234, 16.857], [-4.514, 17.528, 16.852], [-12.927, 15.779, 16.897], [-11.361, 13.636, 16.825], [-10.141, 10.997, 16.826], [-8.569, 8.697, 16.861], [-15.642, 15.04, 16.58], [-13.97, 12.678, 16.996], [-12.8, 10.245, 16.328], [-11.381, 18.794, 17.236], [-15.555, 9.698, 16.858], [-14.193, 18.084, 17.07], [-6.602, 18.452, 19.278], [-5.251, 16.042, 19.277], [-3.83, 13.672, 19.283], [-9.353, 17.845, 19.239], [-7.969, 15.479, 19.293], [-6.619, 13.045, 19.259], [-5.226, 10.667, 19.286], [-3.848, 8.293, 19.276], [-12.16, 17.234, 19.347], [-10.734, 14.902, 19.23], [-9.393, 12.495, 19.268], [-7.951, 10.137, 19.186], [-14.904, 16.588, 19.283], [-13.464, 14.254, 19.301], [-12.122, 11.894, 19.189], [-10.677, 9.569, 19.324], [-14.879, 11.265, 19.269], [-13.452, 8.929, 19.269], [-7.298, 16.951, 21.633], [-5.923, 14.569, 21.633], [-4.548, 12.187, 21.633], [-10.048, 16.355, 21.633], [-8.673, 13.973, 21.633], [-7.298, 11.592, 21.633], [-5.923, 9.21, 21.633], [-4.548, 17.546, 21.633], [-12.799, 15.76, 21.633], [-11.424, 13.378, 21.633], [-10.048, 10.996, 21.633], [-8.673, 8.614, 21.633], [-15.549, 15.164, 21.633], [-14.174, 12.782, 21.633], [-12.799, 10.401, 21.633], [-11.424, 18.737, 21.633], [-15.549, 9.805, 21.633], [-14.174, 18.142, 21.633], [-6.611, 18.439, 23.963], [-5.236, 16.058, 23.963], [-3.86, 13.676, 23.963], [-9.361, 17.844, 23.963], [-7.986, 15.462, 23.963], [-6.611, 13.08, 23.963], [-5.235, 10.698, 23.963], [-3.86, 8.317, 23.963], [-12.111, 17.248, 23.963], [-10.736, 14.867, 23.963], [-9.361, 12.485, 23.963], [-7.986, 10.103, 23.963], [-14.861, 16.653, 23.963], [-13.486, 14.271, 23.963], [-12.111, 11.889, 23.963], [-10.736, 9.508, 23.963], [-14.861, 11.294, 23.963], [-13.486, 8.912, 23.963]]}, "notes_on_the_results": {"warnings": ["By PET-MAD's energies of known phases, these two would react, by 0.26 eV an atom. This is their contact before any new phase has grown."]}, "run_times": ["search of a film's placings with PET-MAD (200 atoms): 150 s on 16 vCPUs (AMD EPYC).", "r²SCAN+rVV10 relaxation of a slab, 5 runs (72 to 200 atoms): 82 to 672 s each on 16 vCPUs (AMD EPYC, Intel Xeon)."]}